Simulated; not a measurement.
{"material": "amorphous Ge₂₅In₁₃Se₆₂", "nominal_atomic_percent": {"Ge": 25.0, "In": 13.0, "Se": 62.0}, "how_its_cells_were_made": "A learned potential (a NEP) cooled 6 melts of about 100 atoms (starting temperature 1200 K) at 0.7 K/ps, under 0.3 GPa, and another, PET-MAD, annealed them. VASP, in r²SCAN+rVV10 without spin, then relaxed each glass's atoms and volume at 0 K. The melts were cooled under a load, which was chosen to bring six trial glasses near their measured densities. So fast a quench leaves more disorder than a real glass has, and the composition may really crystallise or unmix.", "cell": "Number 3 of 6. One cell's values scatter about the glass's.", "atoms_in_the_cell": {"Ge": 25, "In": 12, "Se": 61}, "structure": {"method": "A learned potential's quench, last relaxed in r²SCAN+rVV10 by our DFT code.", "cubic_cell_side_angstrom": 14.045, "positions_angstrom": {"Ge": [[3.94, 10.17, 12.89], [12.0, 5.81, 13.34], [3.93, 0.5, 2.32], [10.1, 12.76, 11.41], [7.82, 13.19, 7.61], [12.88, 7.37, 2.29], [7.09, 6.1, 4.04], [0.52, 13.76, 1.22], [7.09, 12.55, 0.4], [1.76, 6.32, 0.97], [11.46, 7.33, 5.67], [11.43, 0.49, 8.22], [8.25, 10.2, 0.04], [11.69, 0.79, 3.59], [0.61, 12.54, 8.26], [11.66, 11.82, 0.5], [0.56, 2.19, 8.25], [1.1, 9.25, 10.38], [6.72, 5.01, 10.55], [11.28, 3.78, 6.74], [4.22, 7.42, 5.71], [7.09, 13.08, 4.14], [3.29, 3.47, 9.7], [0.89, 6.32, 5.19], [6.66, 2.56, 2.88]], "In": [[4.04, 0.06, 9.51], [11.08, 1.53, 13.96], [4.28, 3.73, 13.46], [6.36, 11.31, 10.57], [3.57, 4.34, 3.68], [7.92, 9.55, 5.49], [10.11, 3.21, 10.32], [4.88, 11.23, 7.0], [1.08, 9.32, 6.98], [5.53, 7.41, 13.48], [13.93, 3.03, 1.51], [8.74, 6.31, 7.84]], "Se": [[7.68, 3.21, 9.39], [8.3, 1.05, 3.69], [1.97, 8.36, 4.6], [3.5, 2.03, 11.61], [1.3, 13.84, 10.06], [5.63, 12.26, 2.44], [5.25, 9.66, 4.99], [7.84, 4.54, 2.37], [13.53, 10.51, 9.01], [13.77, 11.56, 1.49], [1.1, 4.25, 9.53], [13.4, 3.23, 6.11], [11.36, 2.89, 2.27], [5.23, 2.68, 4.69], [2.42, 4.76, 5.97], [4.17, 9.19, 0.93], [1.87, 11.77, 6.36], [11.86, 7.59, 11.77], [9.88, 1.79, 6.93], [4.82, 6.64, 3.3], [8.81, 10.72, 11.62], [10.96, 6.36, 1.33], [13.47, 6.96, 7.0], [6.68, 4.73, 12.92], [2.55, 8.21, 8.82], [6.74, 13.87, 9.81], [13.69, 1.16, 13.54], [10.46, 13.55, 1.57], [12.38, 1.82, 9.89], [5.16, 12.29, 12.83], [9.27, 0.8, 12.12], [10.04, 8.59, 7.11], [12.23, 12.21, 12.26], [10.45, 4.04, 12.81], [2.62, 3.13, 1.59], [10.51, 9.83, 0.84], [3.71, 2.03, 7.84], [13.04, 13.54, 6.79], [5.13, 8.89, 11.25], [4.6, 5.44, 9.58], [7.91, 7.02, 10.19], [3.88, 11.48, 9.34], [8.43, 7.91, 3.51], [5.64, 13.57, 6.0], [0.24, 0.88, 3.28], [0.31, 8.35, 0.78], [10.33, 12.57, 9.05], [7.38, 10.67, 8.02], [3.21, 6.14, 12.94], [13.64, 5.4, 3.46], [12.09, 8.86, 3.98], [6.72, 5.59, 6.32], [13.88, 7.23, 10.62], [10.34, 5.29, 5.08], [8.04, 7.85, 13.87], [5.72, 1.65, 0.86], [0.12, 4.83, 13.56], [2.7, 13.48, 0.43], [11.03, 5.16, 8.7], [8.97, 11.78, 4.63], [1.64, 10.58, 12.27]]}}, "density": {"method": "The volume that VASP's r²SCAN+rVV10 gave after the learned potential's quench.", "known_error": "It was about 4% under the measured density in 32 chalcogenide glasses and films.", "g_per_cm3": 4.8}, "thermal_conductivity": {"method": "Calculated by the harmonic theory of Allen and Feldman, in r²SCAN+rVV10 without spin, by our plane-wave PAW DFT code. That relaxed the cell's atoms again at its volume, to 0.003 eV/Å, and found its force constants by perturbation theory, at 300 eV and Γ. They were interpolated to 4×4×4 wavevectors, with the long-ranged forces of the Born charges. A mode's diffusivity sums its couplings to the others by the heat flux, and we gave that sum's delta function a Gaussian's standard deviation of 0.42 meV, which is four spacings of the lower half of the modes. The modes have Bose–Einstein statistics, and the structure is frozen at every temperature. Anharmonicity, the long free paths of sound waves, any electrons' heat and a film's interfaces are left out.", "known_error": "It usually reads low, and it failed its check on changes. For about 35 chalcogenide glasses and films at room temperature, it gave a median of about 0.75 of the measured value, and 0.6 to 1.15 for eight in ten. Most bulk selenides read about 0.7, as did Ge₂Sb₂Te₅, the best-measured film, while one laboratory's films and two Te-rich glasses mostly read high. It followed the changes among bulk Ge–Ga–Se glasses, but among like tellurides it did worse than assuming none. Other temperatures are unchecked, and many such glasses soften or crystallise below 600 K.", "at_300_k_w_per_m_k": 0.184, "along_x_y_and_z_at_300_k_w_per_m_k": [0.195, 0.203, 0.155], "by_temperature_w_per_m_k": {"100 K": 0.162, "150 K": 0.175, "200 K": 0.18, "250 K": 0.183, "300 K": 0.184, "400 K": 0.186, "500 K": 0.187, "600 K": 0.187}}, "dielectric_response": {"method": "Perturbation theory in r²SCAN+rVV10 by our DFT code, on one shifted k-point, with the ions' part from the harmonic modes at Γ. One soft mode can dominate that part in a cell.", "known_error": "These weren't checked against measurements, and defect levels in a quenched cell's gap can inflate them. In 99 chalcogenide cells the electronic constant was a median 6% above that of a method in VASP, and the static one 9%.", "electronic_dielectric_constant": 7.58, "static_dielectric_constant": 14.3, "mean_born_charges_e": {"Ge": 2.46, "In": 3.11, "Se": -1.62}}, "run_times": ["r²SCAN+rVV10 relaxation, perturbation theory with a field and Allen–Feldman sums in our DFT code (98 atoms): 933 s on 16 vCPUs (AMD EPYC)."]}